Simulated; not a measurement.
{"formula": "K2Ac2Hf3O10", "space_group": "I4/mmm", "property": "relaxed structure and formation energy", "method": {"name": "r²SCAN", "program": "dft", "known_error": "On oxides and halides in our tests, it missed measured formation enthalpies by 0.07 eV per atom and volumes by 1% on average."}, "notes": ["A learned potential took the relaxation's first steps, and DFT finished it. No distortion of lower symmetry was looked for, except any that an order of spins or orbitals brings, so the crystal may be unstable against one.", "The values with spin–orbit coupling rest on a further run, with no atom moved. All the others leave it out.", "The hull is built from a list of measured and predicted phases of these elements, in the same method. Most of those were relaxed by a learned potential and then loosely by DFT, which in a few left the potential's cell as it was.", "In our tests the cohesive energies of 22 transition metals missed by 0.4 eV per atom on average, and a compound carries its elements' errors in proportion.", "A label such as Hf1 counts that element's sites, in the structure's order.", "The formation energy is relative to bcc K, fcc Ac, hcp Hf and O₂ molecules.", "Our list of phases has no other structure of this formula, so none was compared.", "Actinium has no stable isotope, so this crystal is radioactive.", "The gap in r²SCAN is typically 20 to 30% too narrow, by our tests."], "structure": {"cell": {"a": 4.082, "c": 31.276}, "sites": [["K", "4e", 0, 0, 0.2873], ["Ac", "4e", 0, 0, 0.4272], ["Hf", "2a", 0, 0, 0], ["Hf", "4e", 0, 0, 0.1416], ["O", "4c", 0, 0.5, 0], ["O", "4e", 0, 0, 0.0657], ["O", "4e", 0, 0, 0.2023], ["O", "8g", 0, 0.5, 0.1264]], "relaxed_in": "r²SCAN", "before_relaxation": {"source": "a guess, made by putting other elements into another crystal's structure, and relaxing or resizing it with learned potentials", "space_group": "I4/mmm", "cell": {"a": 4.078, "c": 31.294}, "sites": [["K", "4e", 0, 0, 0.2873], ["Ac", "4e", 0, 0, 0.4268], ["Hf", "2a", 0, 0, 0], ["Hf", "4e", 0, 0, 0.1416], ["O", "4c", 0, 0.5, 0], ["O", "4e", 0, 0, 0.0656], ["O", "4e", 0, 0, 0.2023], ["O", "8g", 0, 0.5, 0.1262]]}}, "values": {"formation_energy_eV_per_atom": -3.451, "energy_above_hull_meV_per_atom": 0, "cohesive_energy_eV_per_atom": 6.76, "band_gap_eV": 4.3, "gap_is_direct": false, "least_direct_gap_eV": 4.33, "density_g_per_cm3": 7.82, "volume_Å3_per_atom": 15.33, "magnetic_order": "none", "formation_energy_with_spin_orbit_eV_per_atom": -3.446, "band_gap_with_spin_orbit_eV": 4.26, "least_direct_gap_with_spin_orbit_eV": 4.26, "dimensions_of_bonding": 3, "is_polar": false, "nearest_neighbours_Å": {"Hf–O": 1.9, "Ac–O": 2.64, "K–O": 2.66}, "neighbours": {"K": "9 O (1 at 2.66, 4 at 2.90 and 4 at 3.38 Å)", "Ac": "12 O (4 at 2.64, 4 at 2.90 and 4 at 3.06 Å) [AcO₁₂ cuboctahedron]", "Hf1": "6 O (4 at 2.04 and 2 at 2.06 Å) [HfO₆ octahedron]", "Hf2": "6 O (1 at 1.90, 4 at 2.10 and 1 at 2.37 Å) [HfO₆ octahedron, uneven bonds, angles 77 to 103°]", "O1": "2 Hf at 2.04 Å (180° apart) and 4 Ac at 3.06 Å", "O2": "2 Hf at 2.06 and 2.37 Å (180° apart) and 4 Ac at 2.90 Å", "O3": "1 Hf at 1.90 Å and 5 K (1 at 2.66 and 4 at 2.90 Å)", "O4": "2 Hf at 2.10 Å (154° apart), 2 Ac at 2.64 Å and 2 K at 3.38 Å"}, "shortest_distances_of_other_pairs_Å": {"Ac–Hf": 3.6, "K–Hf": 3.64, "K–K": 3.71}, "lowest_mixture_of_other_formulas": [{"formula": "Ac2Hf2O7", "space_group": "Fd-3m", "share_of_atoms": 0.647, "formation_energy_eV_per_atom": -3.814, "structure_is_by_analogy": true}, {"formula": "K2HfO3", "space_group": "P6_3/mcm", "share_of_atoms": 0.353, "formation_energy_eV_per_atom": -2.722, "structure_is_from": "the Materials Project"}], "energy_above_that_mixture_meV_per_atom": -23}, "notes_on_the_results": {"notes": ["Through its 12 O, Ac shares faces with 5 Ac and 8 Hf, and corners with 8 Ac. Through its 6 O, Hf1 shares faces with 8 Ac, and corners with 6 Hf (Hf–O–Hf 180°). Through its 6 O, Hf2 shares faces with 4 Ac, and corners with 5 Hf (Hf–O–Hf 154 to 180°). That count leaves out K.", "The relaxed crystal is itself among the listed phases, one built by analogy with a form of K₂La₂Ti₃O₁₀.", "No moments survive from a start with parallel spins.", "The band gap is indirect, from a point near k = (0.12, 0.12, 0) to Γ. At their nearest, the two edges' k-points lie 0.25 Å⁻¹ apart. The least direct gap lies at Γ. Here k is in the reciprocal axes of the conventional cell."]}, "run_times": {"relaxation_and_ground_state": ["The learned potential PET-MAD, first guess at the structure, which DFT may not use (17 atoms): 10 s on 4 vCPUs (Intel Xeon).", "r²SCAN single point, 3 runs (17 atoms): from 19 s (25 k-points) to 46 s (49 k-points, spin-polarised) on 4 vCPUs (Intel Xeon), summing to 1.7 min.", "r²SCAN relaxation (17 atoms, 49 k-points, 7 steps): 94 s on 4 vCPUs (Intel Xeon).", "r²SCAN single point with band energies, 2 runs (17 atoms, 49 k-points): 25 s (bands at 14 k-points) and 48 s (bands at 34 k-points) on 4 vCPUs (Intel Xeon).", "r²SCAN+SOC single point with band energies (17 atoms, 25 k-points, bands at 8 k-points): 53 s on 16 vCPUs (Intel Xeon).", "Together these used 33 vCPU-minutes."]}}